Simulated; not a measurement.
{"formula": "HgBeSe2", "space_group": "Pna2_1", "property": "point defect", "of": {"defect": "Al on Be's site"}, "method": {"name": "r²SCAN supercell at one k-point, searched from several starting structures in PBEsol, corrected for its size, and set against HSE06's band edges", "program": "VASP 6.6.1, with our DFT code for the band edges and the permittivity, and pydefect 0.10.1 for the correction"}, "notes": ["Charges from +1 to −1 were calculated, in a supercell of 48 atoms whose images lie 9.5 Å apart. There, at one mean-value k-point, away from Γ, VASP relaxed eleven defect structures with PBEsol, and then, with r²SCAN, the best at each charge that the defect held. A relaxation stops, often at its first step in the second functional, once it is predicted to gain under 4 meV more in the first or 8 meV in the second, and that gain is counted. One that runs out of steps may have up to 50 meV left. The size correction (after Kumagai and Oba) uses a static permittivity of 13.3 to 14.6 by axis.", "Only the nearest neighbours are listed, so longer bonds may be left out.", "The remaining notes are on the crystal's structure and ground state.", "The gap in r²SCAN is typically 20 to 30% too narrow, by our tests.", "With spin–orbit coupling a gap in r²SCAN is usually too narrow, so it needn't be nearer the real one than the gap without."], "caution": "Some of these results are doubtful; see the notes after them.", "values": {"host_band_gap_eV": 1.92, "stable_charges": [1, 0], "transition_levels": [{"charges": "+1/0", "above_valence_band_eV": 1.91, "below_conduction_band_eV": 0.01, "kind": "shallow donor"}], "formation_energy_with_fermi_level_at_valence_band_top_eV": {"+1": -1.0, "0": 0.91, "-1": 3.36}, "formation_energy_with_fermi_level_in_mid_gap_eV": -0.04, "growth_for_these_energies": {"favours_the_defect": "most", "chemical_potentials_from_elements_at_0_K_eV": {"Al": -1.86, "Be": -1.35}, "in_equilibrium_with": ["the phases into which the crystal would decompose, in its place", "elemental Hg", "solid BeSe from the Materials Project", "solid HgSe from the Materials Project", "solid HgAl₂Se₄ from the Materials Project"]}}, "structure": {"cell": {"a": 6.797, "b": 8.027, "c": 6.567}, "sites": [["Hg", "4a", 0.0879, 0.1249, 0], ["Be", "4a", 0.0712, 0.6256, 0.0068], ["Se", "4a", 0.0536, 0.5962, 0.6653], ["Se", "4a", 0.1103, 0.1527, 0.5978]], "relaxed_in": "r²SCAN", "starting_structure": "a calculated one from the Alexandria database"}, "ground_state": {"method": "r²SCAN", "program": "our DFT code", "energy_above_hull_meV_per_atom": 30, "magnetic_order": "none"}, "notes_on_the_results": {"notes": ["Aligned by the mean electrostatic potential, HSE06's valence-band top lies 0.29 eV below r²SCAN's, and its conduction-band bottom 0.18 eV above r²SCAN's, whose gap is 1.45 eV with the supercell's settings. These values leave out spin–orbit coupling, which narrows the ground state's gap by 0.10 eV. Unless it is said below, a deep level stays put while those edges move, so its depth changes by that edge's shift.", "The level (+1/0) is shallow: no deeper state of its electron was found by a search that began in PBEsol, and a hydrogen-like model with a calculated band mass of 0.17 free-electron masses binds it by roughly 0.012 eV. No negative state was found to be stable in the gap (though the crossing (+1/−1) lies only 0.26 eV inside the conduction band).", "At a charge of +1, it has 4 Se at 2.36 Å, where Be had 4 Se at 2.23 to 2.26 Å.", "At a charge of −1 it or the atoms near it can rearrange, but the best such structure that was found misses being stable by 0.53 eV where it comes nearest: it has 4 Se at 2.38 to 2.82 Å and 1 Hg at 2.59 Å, where Be had 4 Se at 2.23 to 2.26 Å, and lies 0.6 Å off the site, and one Se atom has moved 1.2 Å off its site.", "These energies put the crystal 30 meV per atom above its competing phases of other formulas, so it is taken as level with them, which narrows the chemical potentials' range or fixes them.", "At a charge of −1 the extra electrons spread widely from each of the search's usual starting structures that settled in PBEsol, whose conduction band lies too low. So four distorted starting structures were relaxed again at a k-point where that band lies 0.24 eV higher. The lowest structure that kept those electrons localised was relaxed in r²SCAN at the usual k-point, and kept them there too.", "With the Fermi level less than 1.00 eV above the valence-band top its energy is below zero, so it would form until it had pushed the Fermi level back."], "on_the_method": {"known_error": "Twenty donors' levels were 0.15 eV from measured ones on average, but the seven deeper than 0.1 eV were 0.4 off and the worst 1.4; formation energies were 0.5 eV off for Schottky and Frenkel pairs, nearly all in halides, and a like calculation of neutral oxygen vacancies was 0.8 eV off."}}, "run_times": {"this_property": ["Our DFT code, r²SCAN single point (16 atoms, 36 k-points): 16 s on 4 vCPUs (AMD EPYC).", "Our DFT code, HSE06 single point (16 atoms, 54 k-points): 5.3 min on 16 vCPUs (Intel Xeon).", "Our DFT code, r²SCAN single point with band energies (16 atoms, 54 k-points, bands at 4 k-points): 27 s on 4 vCPUs (AMD EPYC).", "Our DFT code, r²SCAN DFPT Γ-point phonons, permittivity and Born charges with their ground state (16 atoms, 72 k-points, further k-points of its own for the field's response): 3.0 min on 16 vCPUs (AMD EPYC).", "pydefect, finite-size charge corrections, 18 runs: 2 to 3 s each on 4 vCPUs (AMD EPYC), summing to 45 s.", "Its runs, timed or not, include those on the perfect crystal, and any on an element, but not those behind its hull of competing phases."]}}